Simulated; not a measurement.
{"formula": "Mg2Ru2In", "space_group": "Cmmm", "property": "relaxed structure and formation energy", "method": {"name": "r²SCAN", "program": "dft", "known_error": "On alloys and other crystals with few anions or none in our tests, it missed measured formation enthalpies by 0.05 eV per atom and volumes by 1.5% on average. Its competing phases and elements may have used any of our builds. Put on one zero, their energies agreed within 0.13 meV per atom in nine of ten, but about one magnetic run in fifty ended in another state."}, "notes": ["A learned potential took the relaxation's first steps, and DFT finished it. No distortion of lower symmetry was looked for, except any that an order of spins or orbitals brings, so the crystal may be unstable against one.", "The hull is built from a list of measured and predicted phases of these elements, in the same method. Most of those were relaxed by a learned potential and then loosely by DFT, which in a few left the potential's cell as it was.", "In our tests the cohesive energies of 22 transition metals missed by 0.4 eV per atom on average, and a compound carries its elements' errors in proportion.", "The states at the Fermi level are averaged over about 0.1 eV.", "The formation energy is relative to hcp Mg, hcp Ru and tetragonal In.", "Our list of phases has no other structure of this formula, so none was compared."], "caution": "Some of these results are doubtful; see the notes after them.", "values": {"formation_energy_eV_per_atom": -0.067, "energy_above_hull_meV_per_atom": 90, "cohesive_energy_eV_per_atom": 3.75, "band_gap_eV": 0.0, "states_at_fermi_level_per_eV_per_atom": 0.35, "unenhanced_sommerfeld_coefficient_mJ_per_K2_per_mol_of_atoms": 0.82, "density_g_per_cm3": 6.66, "volume_Å3_per_atom": 18.24, "magnetic_order": "antiferromagnetic", "kind_of_order_is_decided_in_this_method": true, "net_moment_μB_per_formula_unit": 0.0, "dimensions_of_bonding": 3, "is_polar": false, "nearest_neighbours_Å": {"Ru–Ru": 2.56, "Mg–Ru": 2.72, "Ru–In": 2.79}, "neighbours": {"Mg": "4 Ru at 2.72 Å, 4 Mg (2 at 2.90 and 2 at 3.02 Å) and 2 In at 3.11 Å", "Ru": "4 Ru (2 at 2.56 and 2 at 2.90 Å), 4 Mg at 2.72 Å and 2 In at 2.79 Å", "In": "4 Ru at 2.79 Å, 2 In at 2.90 Å and 4 Mg at 3.11 Å"}, "lowest_mixture_of_other_formulas": [{"formula": "Mg3Ru2", "space_group": "P4_132", "share_of_atoms": 0.667, "formation_energy_eV_per_atom": -0.138, "structure_is_from": "the Materials Project"}, {"formula": "RuIn3", "space_group": "P4_2/mnm", "share_of_atoms": 0.267, "formation_energy_eV_per_atom": -0.243, "structure_is_from": "the Materials Project"}, {"formula": "Ru", "share_of_atoms": 0.067}], "energy_above_that_mixture_meV_per_atom": 90}, "structure": {"cell": {"a": 2.902, "b": 13.73, "c": 4.576}, "sites": [["Mg", "4i", 0, 0.3466, 0], ["Ru", "4j", 0, 0.1733, 0.5], ["In", "2c", 0.5, 0, 0.5]], "relaxed_in": "r²SCAN", "before_relaxation": {"source": "a calculated one from the Alexandria database", "space_group": "Cmmm", "cell": {"a": 2.93, "b": 13.826, "c": 4.588}, "sites": [["Mg", "4i", 0, 0.3469, 0], ["Ru", "4j", 0, 0.1732, 0.5], ["In", "2c", 0.5, 0, 0.5]]}}, "notes_on_the_results": {"notes": ["Only some starts reach its moments, and DFT often gives such a metal moments that the real one lacks, so this one's may not be real."]}, "run_times": {"relaxation_and_ground_state": ["The learned potential PET-MAD, first guess at the structure, which DFT may not use (5 atoms): 15 s on 4 vCPUs (AMD EPYC).", "r²SCAN single point, 16 runs: from 4 s (5 atoms, 360 k-points, light settings) to 19 s (10 atoms, 200 k-points, spin-polarised, light settings) on 4 vCPUs, summing to 3.2 min.", "r²SCAN single point, 5 runs (10 atoms, spin-polarised): from 8 s (192 k-points, light settings) to 20 s (480 k-points) on 16 vCPUs (Intel Xeon), summing to 57 s.", "r²SCAN relaxation, 3 runs (spin-polarised): from 8 s (5 atoms, 450 k-points, 7 steps) to 20 s (10 atoms, 240 k-points, 5 steps) on 16 vCPUs (Intel Xeon), summing to 42 s.", "r²SCAN single point with band energies (10 atoms, 480 k-points, bands at 204 k-points, spin-polarised): 20 s on 16 vCPUs (Intel Xeon).", "Together these used 46 vCPU-minutes."]}}